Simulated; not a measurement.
{"series": "Capture at the (-2/-3) level of Li_Ga in β-Ga₂O₃, alone and with a neighbouring defect", "what_changes": "the neighbour", "about": "These values are gathered from the members' own records, and the series may have further members that aren't given here. A pair of members is compared in the methods that have both. The methods disagree on it if two put it in opposite orders, each by more than any stated margin, and it's otherwise too close to tell if one is within that margin. Signs are counted likewise. A percentage is null where the mean size is within the margin. Agreement between methods doesn't show that they're right.", "quantities": [{"quantity": "the level above the valence band, in eV", "methods_and_checks": ["DFT, in supercells of 120 to 224 sites, with the screened hybrid HSE06, r²SCAN with 1/ε∞ of exact exchange (DD-r²SCAN), the middle-range hybrid HISS and plain r²SCAN. Each has its own band edges and its own curves, along the line between the two charges' minima. A small v is a vacancy. HSE06's levels passed their lab check, missing 55 measured ones, mostly in Si, Ge and GaN, by 0.13 eV on average (10% of the gap), while HISS's and r²SCAN's failed it. HSE06's differences within a host missed by 0.14 eV, nearly their own mean size, its only three in oxides were about 0.4 eV too shallow, and no gate oxide or silicon nitride was checked."], "members": [{"member": "Li_Ga–Li_Ga", "note": "It lies on site 1 of Ga's 2 kinds (4 O at a mean 1.84 Å in the crystal) and site 2 of Ga's 2 kinds (6 O at a mean 2.00 Å in the crystal). Its own record has further notes. Its -2 is a form that was reached from a neighbouring charge, 0.20 eV (5% of the gap) under the search's, and other members may have such a form uncounted.", "HSE06": 2.36, "DD-r²SCAN": 2.7, "HISS": 2.78, "r²SCAN": 1.31}, {"member": "Be_Ga–Li_Ga", "note": "It lies on site 1 of Ga's 2 kinds (4 O at a mean 1.84 Å in the crystal) and site 2 of Ga's 2 kinds (6 O at a mean 2.00 Å in the crystal). Its own record has further notes.", "HSE06": 2.29, "DD-r²SCAN": 3.11, "HISS": 2.93, "r²SCAN": 1.52}], "agreement": {"margin": 0.03, "all methods": {"on_each_member's_sign": {"agree": 2, "disagree": 0}, "on_each_pair's_order": {"agree": 0, "disagree": 1}}, "DD-r²SCAN against HSE06": {"on_each_member's_sign": {"agree": 2, "disagree": 0}, "on_each_pair's_order": {"agree": 0, "disagree": 1}, "mean_difference": 0.58, "mean_absolute_difference_as_percent_of_the_mean_size": 24.9, "mean_absolute_difference_in_changes_between_members_as_percent_of_their_mean_size": 685.7}, "HISS against HSE06": {"on_each_member's_sign": {"agree": 2, "disagree": 0}, "on_each_pair's_order": {"agree": 0, "disagree": 1}, "mean_difference": 0.53, "mean_absolute_difference_as_percent_of_the_mean_size": 22.8, "mean_absolute_difference_in_changes_between_members_as_percent_of_their_mean_size": 314.3}, "r²SCAN against HSE06": {"on_each_member's_sign": {"agree": 2, "disagree": 0}, "on_each_pair's_order": {"agree": 0, "disagree": 1}, "mean_difference": -0.91, "mean_absolute_difference_as_percent_of_the_mean_size": 39.1, "mean_absolute_difference_in_changes_between_members_as_percent_of_their_mean_size": 400.0}}}, {"quantity": "the mean of the two charges' relaxation energies, in eV", "methods_and_checks": ["DFT, in supercells of 120 to 224 sites, with the screened hybrid HSE06, r²SCAN with 1/ε∞ of exact exchange (DD-r²SCAN), the middle-range hybrid HISS and plain r²SCAN. Each has its own band edges and its own curves, along the line between the two charges' minima. A small v is a vacancy. These missed their lab check: 20 in HSE06, mostly in GaN, were too large by 0.17 eV on average (53% of their mean), as an offset and not a factor, though changes within a host were good to 28%."], "members": [{"member": "Li_Ga–Li_Ga", "note": "It lies on site 1 of Ga's 2 kinds (4 O at a mean 1.84 Å in the crystal) and site 2 of Ga's 2 kinds (6 O at a mean 2.00 Å in the crystal). Its own record has further notes. Its -2 is a form that was reached from a neighbouring charge, 0.20 eV (5% of the gap) under the search's, and other members may have such a form uncounted. HSE06's, DD-r²SCAN's, HISS's and r²SCAN's rest on an extended curve.", "HSE06": 3.57, "DD-r²SCAN": 4.09, "HISS": 4.44}, {"member": "Be_Ga–Li_Ga", "note": "It lies on site 1 of Ga's 2 kinds (4 O at a mean 1.84 Å in the crystal) and site 2 of Ga's 2 kinds (6 O at a mean 2.00 Å in the crystal). Its own record has further notes.", "HSE06": 1.25, "DD-r²SCAN": 1.45, "HISS": 1.51, "r²SCAN": 0.93}]}, {"quantity": "the classical barrier to capturing an electron, in eV, where the level is in the gap and the curves give one under 2.5", "methods_and_checks": ["DFT, in supercells of 120 to 224 sites, with the screened hybrid HSE06, r²SCAN with 1/ε∞ of exact exchange (DD-r²SCAN), the middle-range hybrid HISS and plain r²SCAN. Each has its own band edges and its own curves, along the line between the two charges' minima. A small v is a vacancy. These missed their lab check: half of 16 in HSE06 were 0.12 to 2.3 eV where the measured activation energy is under 0.09, so a high one doesn't show that the real capture is slow."], "members": [{"member": "Li_Ga–Li_Ga", "note": "It lies on site 1 of Ga's 2 kinds (4 O at a mean 1.84 Å in the crystal) and site 2 of Ga's 2 kinds (6 O at a mean 2.00 Å in the crystal). Its own record has further notes. Its -2 is a form that was reached from a neighbouring charge, 0.20 eV (5% of the gap) under the search's, and other members may have such a form uncounted."}, {"member": "Be_Ga–Li_Ga", "note": "It lies on site 1 of Ga's 2 kinds (4 O at a mean 1.84 Å in the crystal) and site 2 of Ga's 2 kinds (6 O at a mean 2.00 Å in the crystal). Its own record has further notes.", "HSE06": 0.06, "r²SCAN": 0.03}]}, {"quantity": "the classical barrier to capturing a hole, in eV, where the level is in the gap and the curves give one under 2.5", "methods_and_checks": ["DFT, in supercells of 120 to 224 sites, with the screened hybrid HSE06, r²SCAN with 1/ε∞ of exact exchange (DD-r²SCAN), the middle-range hybrid HISS and plain r²SCAN. Each has its own band edges and its own curves, along the line between the two charges' minima. A small v is a vacancy. These missed their lab check: half of 16 in HSE06 were 0.12 to 2.3 eV where the measured activation energy is under 0.09, so a high one doesn't show that the real capture is slow."], "members": [{"member": "Li_Ga–Li_Ga", "note": "It lies on site 1 of Ga's 2 kinds (4 O at a mean 1.84 Å in the crystal) and site 2 of Ga's 2 kinds (6 O at a mean 2.00 Å in the crystal). Its own record has further notes. Its -2 is a form that was reached from a neighbouring charge, 0.20 eV (5% of the gap) under the search's, and other members may have such a form uncounted.", "HSE06": 0.03, "DD-r²SCAN": 0.04, "r²SCAN": 0.01}, {"member": "Be_Ga–Li_Ga", "note": "It lies on site 1 of Ga's 2 kinds (4 O at a mean 1.84 Å in the crystal) and site 2 of Ga's 2 kinds (6 O at a mean 2.00 Å in the crystal). Its own record has further notes. HSE06's, DD-r²SCAN's, HISS's and r²SCAN's rest on an extended curve."}]}]}